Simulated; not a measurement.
{"material": "amorphous SiO₂/largely crystalline HfO₂ with an oxide layer of P, at 10.9×10¹⁴ cations/cm²", "family": "thinner and thicker dipole layers between amorphous silica and largely crystalline hafnia", "design": {"dopant": "P", "codopant": null, "share": 50, "cations": 12}, "added_cations_1e14_per_cm2": {"P": 10.88}, "method": "Learned potentials made this structure. NEP89 quenched the two films, and PET-MAD relaxed them, and then, with every mass set to 25 u, melted the middle of the stack at 5000 K, held it at 3200 K for 4.5 ps, cooled it to 1400 K in 9 ps and then to 100 K, and relaxed it. r²SCAN at 500 eV (PAW, Γ point, dipole correction) then relaxed it for up to 12 steps, towards 0.12 eV/Å. Atoms tagged 0 stayed where the potentials put them, and those tagged 2 moved as one body. The undoped stacks' and crystalline oxides' values were calculated beforehand in the DFT code, with the same PAW files. A threshold shift is the vacuum step of a blank, which is the same stack with a layer of HfO₂, less this stack's. In trials with P alone, at eight cations a cell, no chain of bonds joined the silica to the hafnia in 3 of 16 cells. The shift of such a cell is that of two separate faces with the oxide between them, and not of a bonded gate stack. The blank's layer has as many cations as this one. What HSE06 adds to the blank is taken from a blank with eight. No cell was tested for whether bonds still join the silica to the hafnia.", "check_against_measurements": "At this dose the method failed its check. With La, Al and Y, mean shifts from the blank were 0.37 V off, where predicting no shift gives 0.29, though the three came out in the measured order. From the stack with no layer, which wasn't the check's zero, they were 0.20 V off. The measured values were interpolated or scaled from other doses, and the other elements and quantities are unchecked at this one. No measured shift was compared for P.", "limits": "There is no silicon channel, gate metal or fixed charge, and the layer was put at the interface by hand. The potentials have no explicit long-range electrostatics. PET-MAD's energies favour large dipoles more than r²SCAN's do, so it probably exaggerates differences between layers. The slab's free faces can set its gap. The melt's height is fixed by an assumed volume for each oxide, which the added thickness mostly repeats.", "note": "This is one small glass. Its step scatters from glass to glass by 0.6 to 1.2 V, depending on the layer, so only the mean of many is a prediction. A state's shares are as the DFT code divides it among the atoms, and another division would give other shares.", "zero_of_the_shifts": "The blank only adds HfO₂ to HfO₂, which should shift nothing, yet its vacuum step lies 0.41 ± 0.05 V from that of the stack with no layer, for an unknown cause. So the zero of these shifts is unsure by about that much, and those from the blank were mostly more negative than the measured ones.", "threshold_shift_of_all_cells_V": {"mean": -1.039, "standard_error": 0.156, "cells": 119, "mean_from_the_stack_with_no_layer": -0.634}, "r2SCAN": {"vacuum_step_hafnia_less_silica_eV": -2.118, "slab_gap_eV": 2.04, "highest_filled_state_shares": {"O": 0.93, "Si": 0.07, "Hf": 0.0, "P": 0.0}, "lowest_empty_state_shares": {"O": 0.38, "Si": 0.0, "Hf": 0.6, "P": 0.01}, "threshold_shift_V": -0.205, "largest_force_left_eV_per_angstrom": 0.11, "dopants": {"P": {"effective_coordination_number": 3.81, "oxygen_bond_angstrom": 1.535, "share_of_its_oxygens_on_Si": 0.13, "share_of_its_oxygens_on_Hf": 0.54}}, "Si_O_Si_bridges": 45, "oxygens_on_one_Si": 6, "O_O_bonds": 0}, "structure_from_the_learned_potentials": {"cell_angstrom": [10.5, 10.5, 32.0], "elements": "O O O O O Si Si O Si Si Si Si O O O O O O Si O O O Si O Si Si O Si Si O O O O O O Si O O O O Si O O O O Si Si Si O O O Si Si Si O O O O O O O Si O O O Si O O Si Si O O Hf Hf O Hf Hf O Hf O O O O O Hf O O O O Hf O O Hf Hf Hf Hf Hf O Hf O O Hf Hf O O O O O O O O Hf O O Hf O Hf O O O O O Hf O O Hf O O O O O Hf O O O O Hf O Hf O O O Hf O O O O O O O O O P O P O P O P P O O O O P P O O P O P O O P P O O O O P O O O O O O", "tags": "111000101010110100111100010011000101110011101011010100111101110001110000212121122211121111122121111122212111222222222221211111122122211121121222111111111111111111111111111111111111111111", "positions_angstrom": [[7.41, 0.779, 9.58], [10.129, 3.714, 10.13], [10.496, 8.502, 12.167], [3.056, 2.138, 5.134], [9.836, 2.84, 7.427], [6.588, 8.017, 8.384], [0.92, 7.515, 11.272], [6.633, 6.939, 7.179], [2.833, 8.254, 9.177], [5.746, 5.693, 6.691], [5.869, 3.557, 12.198], [9.728, 3.36, 5.872], [0.133, 6.167, 10.956], [2.264, 0.444, 13.954], [7.892, 8.933, 8.229], [2.442, 0.209, 11.09], [4.562, 0.267, 6.301], [6.863, 2.815, 7.367], [6.19, 6.442, 11.244], [1.83, 2.62, 11.835], [6.63, 2.166, 11.829], [6.474, 7.155, 9.815], [1.737, 2.535, 5.968], [1.404, 1.349, 7.044], [3.181, 6.99, 6.547], [0.555, 4.946, 9.906], [0.522, 5.616, 8.376], [4.098, 9.515, 7.168], [9.683, 9.822, 11.787], [4.45, 9.626, 12.623], [2.936, 9.624, 8.32], [5.341, 8.984, 8.057], [10.031, 4.957, 5.998], [10.475, 0.7, 11.947], [1.696, 6.51, 6.146], [1.229, 1.317, 11.06], [3.87, 8.569, 10.386], [4.668, 6.472, 11.728], [3.284, 7.019, 8.182], [5.412, 4.876, 8.053], [3.875, 9.994, 11.151], [0.733, 1.421, 9.516], [6.616, 4.897, 11.608], [1.871, 3.975, 6.736], [4.327, 3.47, 11.746], [6.883, 3.196, 5.772], [3.415, 6.532, 12.785], [2.754, 3.942, 11.68], [3.531, 8.483, 6.045], [2.819, 5.022, 12.95], [0.426, 2.668, 5.012], [4.702, 8.862, 13.987], [5.512, 3.273, 8.167], [0.095, 1.511, 7.999], [2.2, 4.705, 10.356], [5.964, 3.538, 13.912], [1.369, 8.117, 9.827], [2.235, 7.42, 12.199], [6.562, 4.777, 5.643], [5.027, 0.428, 10.538], [9.209, 9.618, 10.282], [8.482, 10.221, 8.984], [9.449, 0.382, 7.902], [4.343, 6.039, 5.967], [8.344, 2.953, 5.164], [6.226, 1.468, 10.402], [5.652, 2.772, 9.65], [7.533, 5.611, 15.118], [0.892, 5.282, 6.838], [4.426, 1.811, 5.925], [4.299, 2.592, 7.348], [5.72, 2.302, 5.077], [7.367, 1.768, 26.558], [2.059, 0.88, 18.043], [2.114, 0.625, 26.977], [0.348, 8.319, 22.899], [3.866, 1.775, 26.558], [5.698, 9.914, 23.34], [0.471, 4.872, 22.575], [2.111, 5.878, 26.985], [0.363, 3.028, 24.979], [9.114, 8.318, 26.927], [4.253, 3.376, 21.004], [5.527, 8.396, 18.881], [4.05, 2.817, 22.951], [5.618, 0.624, 26.981], [2.987, 1.978, 19.405], [5.36, 4.439, 23.3], [2.374, 4.163, 23.276], [7.368, 3.582, 22.568], [7.357, 3.28, 20.576], [0.361, 5.554, 25.171], [3.862, 7.028, 26.555], [2.578, 4.05, 19.892], [9.114, 9.686, 25.449], [7.995, 3.952, 18.886], [7.497, 0.232, 22.606], [0.836, 3.938, 20.929], [3.56, 6.078, 22.74], [9.172, 9.514, 23.153], [9.112, 5.876, 26.988], [0.363, 1.771, 26.558], [5.615, 9.689, 25.452], [8.668, 0.493, 15.923], [5.614, 5.88, 26.985], [1.988, 9.49, 23.311], [9.715, 6.647, 21.934], [3.063, 5.618, 20.957], [7.366, 0.303, 25.16], [5.613, 3.067, 26.932], [9.115, 3.063, 26.941], [2.113, 9.692, 25.449], [2.11, 8.32, 26.921], [0.363, 8.28, 24.968], [7.364, 7.025, 26.557], [0.363, 0.306, 25.163], [9.113, 4.435, 25.466], [7.373, 3.026, 24.979], [5.61, 8.321, 26.927], [4.278, 7.745, 22.134], [3.864, 8.28, 24.969], [3.581, 1.081, 22.068], [7.433, 9.306, 19.235], [1.598, 6.601, 23.11], [3.758, 10.038, 18.018], [4.951, 1.574, 20.423], [5.898, 1.968, 22.409], [7.368, 8.275, 24.971], [3.863, 5.553, 25.172], [8.681, 5.659, 19.834], [3.867, 0.306, 25.165], [5.614, 4.441, 25.463], [2.116, 3.066, 26.933], [4.293, 9.932, 20.43], [9.201, 4.337, 23.303], [6.849, 0.148, 20.639], [0.362, 7.027, 26.555], [8.786, 8.559, 17.647], [3.892, 9.592, 22.59], [9.112, 0.62, 26.979], [8.438, 1.854, 22.681], [7.366, 5.552, 25.171], [2.111, 4.439, 25.462], [3.866, 3.028, 24.976], [7.888, 7.867, 20.668], [6.375, 8.795, 14.173], [7.35, 5.712, 21.949], [0.418, 10.185, 17.351], [9.618, 4.307, 17.724], [4.392, 1.776, 14.396], [2.975, 1.234, 16.292], [6.868, 0.09, 17.7], [0.555, 5.814, 15.274], [4.231, 9.867, 15.183], [0.566, 4.009, 17.493], [5.43, 2.434, 18.511], [8.789, 6.294, 14.909], [1.252, 8.163, 21.074], [3.307, 0.646, 14.939], [9.995, 9.309, 18.17], [6.41, 4.637, 17.87], [1.457, 4.883, 18.329], [3.019, 8.046, 19.313], [8.644, 7.747, 14.263], [8.353, 6.462, 21.107], [7.58, 8.41, 13.317], [3.942, 4.478, 18.272], [0.534, 8.13, 18.699], [5.502, 2.634, 15.067], [8.271, 9.647, 12.745], [7.676, 1.068, 16.824], [4.906, 3.525, 16.198], [1.72, 6.626, 15.015], [4.22, 9.108, 19.108], [5.156, 3.762, 17.811], [0.902, 2.538, 17.612], [0.804, 4.412, 15.93], [9.974, 5.558, 14.076], [9.842, 6.536, 16.099], [1.601, 8.647, 19.723], [1.671, 10.146, 19.682], [6.529, 1.717, 15.687], [7.17, 7.388, 12.263], [8.037, 2.262, 17.696], [4.12, 7.365, 14.028], [9.412, 10.031, 19.404]]}, "structure_after_r2SCAN": {"cell_angstrom": [10.5, 10.5, 32.0], "elements": "O O O O O Si Si O Si Si Si Si O O O O O O Si O O O Si O Si Si O Si Si O O O O O O Si O O O O Si O O O O Si Si Si O O O Si Si Si O O O O O O O Si O O O Si O O Si Si O O Hf Hf O Hf Hf O Hf O O O O O Hf O O O O Hf O O Hf Hf Hf Hf Hf O Hf O O Hf Hf O O O O O O O O Hf O O Hf O Hf O O O O O Hf O O Hf O O O O O Hf O O O O Hf O Hf O O O Hf O O O O O O O O O P O P O P O P P O O O O P P O O P O P O O P P O O O O P O O O O O O", "tags": "111000101010110100111100010011000101110011101011010100111101110001110000212121122211121111122121111122212111222222222221211111122122211121121222111111111111111111111111111111111111111111", "positions_angstrom": [[7.411, 0.768, 9.6], [10.172, 3.68, 10.17], [10.466, 8.534, 12.167], [3.056, 2.138, 5.134], [9.836, 2.84, 7.427], [6.588, 8.017, 8.384], [0.87, 7.527, 11.255], [6.633, 6.939, 7.179], [2.812, 8.253, 9.172], [5.746, 5.693, 6.691], [5.807, 3.585, 12.135], [9.728, 3.36, 5.872], [0.067, 6.196, 10.935], [2.022, 0.279, 13.875], [7.892, 8.933, 8.229], [2.412, 0.263, 11.074], [4.562, 0.267, 6.301], [6.863, 2.815, 7.367], [6.158, 6.476, 11.249], [1.821, 2.65, 11.843], [6.58, 2.184, 11.828], [6.456, 7.181, 9.825], [1.737, 2.535, 5.968], [1.404, 1.349, 7.044], [3.181, 6.99, 6.547], [0.508, 4.944, 9.911], [0.522, 5.616, 8.376], [4.098, 9.515, 7.168], [9.666, 9.855, 11.771], [4.385, 9.693, 12.598], [2.936, 9.624, 8.32], [5.341, 8.984, 8.057], [10.031, 4.957, 5.998], [10.432, 0.744, 11.933], [1.696, 6.51, 6.146], [1.187, 1.373, 11.048], [3.833, 8.585, 10.389], [4.639, 6.514, 11.737], [3.284, 7.019, 8.182], [5.412, 4.876, 8.053], [3.828, 10.031, 11.111], [0.732, 1.401, 9.498], [6.586, 4.931, 11.616], [1.871, 3.975, 6.736], [4.284, 3.52, 11.649], [6.883, 3.196, 5.772], [3.38, 6.556, 12.783], [2.714, 3.989, 11.665], [3.531, 8.483, 6.045], [2.824, 5.032, 12.968], [0.426, 2.668, 5.012], [4.614, 8.933, 13.96], [5.512, 3.273, 8.167], [0.095, 1.511, 7.999], [2.167, 4.788, 10.375], [5.759, 3.54, 13.858], [1.348, 8.134, 9.822], [2.177, 7.407, 12.197], [6.562, 4.777, 5.643], [5.015, 0.427, 10.503], [9.22, 9.614, 10.267], [8.484, 10.22, 8.979], [9.449, 0.382, 7.902], [4.343, 6.039, 5.967], [8.344, 2.953, 5.164], [6.217, 1.466, 10.396], [5.659, 2.774, 9.646], [7.433, 5.745, 15.102], [0.892, 5.282, 6.838], [4.426, 1.811, 5.925], [4.299, 2.592, 7.348], [5.72, 2.302, 5.077], [6.872, 1.634, 26.394], [1.648, 0.84, 17.869], [1.619, 0.49, 26.814], [-0.12, 8.218, 22.737], [3.372, 1.641, 26.394], [5.199, 9.814, 23.168], [-0.006, 4.774, 22.415], [1.616, 5.744, 26.822], [-0.131, 2.894, 24.815], [8.619, 8.184, 26.763], [3.783, 3.304, 20.84], [5.077, 8.341, 18.709], [3.556, 2.746, 22.776], [5.124, 0.49, 26.817], [2.551, 1.89, 19.274], [4.889, 4.329, 23.14], [1.888, 4.068, 23.127], [6.908, 3.478, 22.374], [6.977, 3.189, 20.383], [-0.133, 5.419, 25.007], [3.367, 6.894, 26.392], [2.097, 3.964, 19.737], [8.62, 9.552, 25.285], [7.581, 3.896, 18.698], [7.022, 0.106, 22.446], [0.367, 3.816, 20.791], [3.078, 6.011, 22.6], [8.684, 9.396, 22.995], [8.617, 5.742, 26.824], [-0.132, 1.637, 26.395], [5.121, 9.555, 25.289], [8.303, 0.438, 15.805], [5.119, 5.746, 26.821], [1.499, 9.392, 23.158], [9.262, 6.553, 21.757], [2.583, 5.51, 20.826], [6.872, 0.169, 24.996], [5.119, 2.932, 26.769], [8.62, 2.929, 26.777], [1.618, 9.558, 25.285], [1.616, 8.185, 26.758], [-0.132, 8.145, 24.805], [6.87, 6.891, 26.394], [-0.132, 0.172, 24.999], [8.619, 4.301, 25.302], [6.879, 2.892, 24.816], [5.115, 8.187, 26.764], [3.766, 7.668, 21.962], [3.37, 8.146, 24.805], [3.106, 1.004, 21.919], [6.992, 9.234, 19.034], [1.116, 6.51, 22.959], [3.325, 9.993, 17.863], [4.501, 1.505, 20.268], [5.422, 1.888, 22.194], [6.874, 8.141, 24.807], [3.368, 5.418, 25.008], [8.296, 5.58, 19.637], [3.373, 0.172, 25.001], [5.119, 4.306, 25.299], [1.621, 2.932, 26.769], [3.849, 9.855, 20.276], [8.721, 4.232, 23.13], [6.423, 0.035, 20.46], [-0.133, 6.893, 26.391], [8.375, 8.503, 17.445], [3.396, 9.521, 22.418], [8.618, 0.485, 26.815], [7.943, 1.736, 22.531], [6.871, 5.418, 25.008], [1.616, 4.305, 25.298], [3.371, 2.894, 24.812], [7.466, 7.778, 20.452], [6.294, 8.913, 14.142], [6.902, 5.617, 21.719], [0.024, 10.129, 17.172], [9.182, 4.25, 17.446], [4.041, 1.821, 14.245], [2.643, 1.246, 16.162], [6.445, 0.028, 17.518], [0.448, 5.858, 15.228], [4.082, 9.946, 15.134], [0.161, 4.029, 17.368], [4.989, 2.375, 18.368], [8.696, 6.414, 14.888], [0.814, 8.106, 20.912], [3.046, 0.623, 14.838], [9.567, 9.272, 17.977], [5.928, 4.627, 17.839], [0.933, 4.943, 18.281], [2.568, 7.993, 19.136], [8.565, 7.877, 14.273], [7.92, 6.374, 20.902], [7.505, 8.506, 13.301], [3.429, 4.356, 18.074], [0.082, 8.091, 18.542], [5.179, 2.62, 14.932], [8.213, 9.715, 12.694], [7.268, 1.008, 16.656], [4.592, 3.505, 16.067], [1.677, 6.582, 15.023], [3.772, 9.049, 18.947], [4.71, 3.71, 17.687], [0.55, 2.572, 17.546], [0.577, 4.421, 15.85], [9.863, 5.69, 14.023], [9.771, 6.625, 16.066], [1.152, 8.6, 19.56], [1.232, 10.099, 19.518], [6.147, 1.628, 15.534], [7.107, 7.446, 12.284], [7.587, 2.216, 17.525], [4.06, 7.428, 14.021], [8.962, 10.014, 19.188]]}, "run_times": ["melt and quench of 2 cells with the learned potential PET-MAD, 64 runs (186 atoms): 3,452 to 8,199 s each on 4 vCPUs (AMD EPYC, Intel Xeon).", "r²SCAN relaxation, 126 runs (186 atoms): 158 to 898 s each on 16 vCPUs (AMD EPYC, Intel Xeon).", "HSE06 single point, 4 runs (186 atoms): 742 to 1,096 s each on 16 vCPUs (AMD EPYC)."]}